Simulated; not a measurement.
{"formula": "Rb2Zn3S4", "space_group": "Ibam", "property": "elastic stiffness", "method": {"name": "r²SCAN, from the stresses under strains of about 1% with the atoms relaxed, at 0 K", "program": "dft", "known_error": "In our tests of r²SCAN on semiconductors and insulators without moments, the bulk modulus was typically 6% from the measured one (167 crystals), and the shear modulus 4%, mostly too high (57)."}, "notes": ["The constants are the independent ones, in Voigt's notation, with x along a and y in the plane of a and b.", "The first three moduli are a polycrystal's, as Hill's means of Reuss's and Voigt's bounds, and they give the sound speeds and the Debye temperature. The hydrostatic bulk modulus is a single crystal's, in the limit of zero pressure. The minimum conductivity is Cahill's estimate of what vibrations alone would carry in the same solid fully disordered, at high temperature, and isn't the crystal's.", "An elastically stable crystal can still have unstable vibrations.", "The remaining notes are on the crystal's structure and ground state.", "The gap in r²SCAN is typically 20 to 30% too narrow, by our tests."], "values": {"bulk_modulus_GPa": 32.6, "shear_modulus_GPa": 17.5, "young_modulus_GPa": 44.5, "poisson_ratio": 0.27, "elastically_stable": true, "elastic_constants_GPa": {"C11": 59.2, "C12": 26.9, "C13": 16.6, "C22": 56.5, "C23": 21.0, "C33": 51.2, "C44": 17.2, "C55": 12.1, "C66": 27.4}, "density_g_per_cm3": 3.81, "hydrostatic_bulk_modulus_GPa": 32.4, "bulk_modulus_bounds_GPa": [32.4, 32.9], "shear_modulus_bounds_GPa": [16.8, 18.2], "universal_anisotropy_index": 0.42, "bulk_over_shear_modulus": 1.87, "young_moduli_along_x_y_z_GPa": [45.4, 40.4, 42.5], "linear_compressibilities_along_x_y_z_per_TPa": [9.44, 8.36, 13.0], "longitudinal_sound_speed_km_per_s": 3.83, "transverse_sound_speed_km_per_s": 2.14, "mean_sound_speed_km_per_s": 2.39, "debye_temperature_K": 246, "minimum_lattice_thermal_conductivity_W_per_m_K": 0.54}, "structure": {"cell": {"a": 5.747, "b": 11.108, "c": 13.54}, "sites": [["Rb", "8j", 0.2337, 0.379, 0], ["Zn", "4a", 0, 0, 0.25], ["Zn", "8g", 0, 0.2754, 0.25], ["S", "16k", 0.2218, 0.1326, 0.1517]], "relaxed_in": "r²SCAN", "starting_structure": "a calculated one from the Materials Project"}, "ground_state": {"method": "r²SCAN", "program": "dft", "energy_above_hull_meV_per_atom": 0, "magnetic_order": "none"}, "run_times": {"this_property": ["r²SCAN relaxation in a fixed cell for the elastic constants, 7 runs (18 atoms, 45 k-points): from 10 s (2 steps) to 22 s (5 steps) on 16 vCPUs (AMD EPYC), summing to 1.9 min."]}}